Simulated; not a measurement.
{"material": "P6₃/mmc Ta₄AlC₃(0001) on P6/mmm MgB₂(0001)", "family": "joints between two conductors", "design": {"substrate": "MgB2", "film": "Ta4AlC3", "fit": 1}, "method": "One abrupt interface between two stoichiometric slabs in vacuum, at 0 K, with the film strained to the substrate. Indices are on the axes of each space group's standard setting. Each crystal was relaxed beforehand in r²SCAN+rVV10 in VASP. The learned potential PET-MAD ranked its faces and endings, and with D3 chose the arrangement, and but for magnetic metals and some other magnets set the film's thinning and inner displacements and each slab's far face, which DFT holds as they are. r²SCAN+rVV10 in our DFT code (PAW, 480 eV, dipole correction) relaxed up to 6 Å on each side of the interface, and the same atoms of each slab alone, for up to three pairs of endings. The values are those of the pair with the highest work of separation less the cost of its two cuts, which is the potential's less what the bare slabs gain in DFT.", "check_against_measurements": {"summary": "The works were compared with published values for 30 pairs. The 6 pairs of solid elements, whose values rest on estimated surface energies, were 0.27 J/m² off (root mean square), but the 24 of a metal on a carbide, nitride or boride, mostly measured as liquid drops and then raised by 28% (the median by which the solid metals' calculated surface energies exceed their liquids' measured surface tensions), were 1.3 J/m² too high on average, and their differences hardly beat predicting none (1.15 against 1.26 J/m²). The work functions of 41 faces, nearly all of elements, were 0.31 eV off, and 0.11 eV too low on average. Works between other compounds, and the distance, are unchecked. About a fifth of the library was added after this comparison: most of its magnets, ordered alloys and semimetals, every crystal of over 24 atoms, and those with Pr, Nd or a noble gas.", "properties": {"work of separation": {"bar": "missed, with an error in a change of 1.18 J/m², against a bar of 0.45 and 1.44 for predicting no change", "least_change_taken_as_resolved": "1.45 J/m²"}, "contact potential": {"bar": "missed, with an error in a change of 0.41 eV, against a bar of 0.30 and 0.82 for predicting no change", "least_change_taken_as_resolved": "0.45 eV"}}}, "warnings": ["Nothing tests how far the two crystals would react in time, or whether this interface could be grown. Other faces, endings or oxygen contents can give very different values."], "substrate": {"formula": "MgB2", "space_group": "P6/mmm", "lattice_lengths_A": [3.068, 3.068, 3.491], "face": "(0001)", "cells_in_the_ending": 1, "outer_planes_before_relaxing": "B₂, Mg at 1.7 Å", "on_the_relaxed_bare_face": "each element's outermost atom lies at a depth of 0.0 Å for B and 1.7 Å for Mg", "bare_work_function_eV": 6.03}, "film": {"formula": "Ta4AlC3", "space_group": "P6_3/mmc", "lattice_lengths_A": [3.118, 3.118, 24.13], "face": "(0001)", "cells_in_the_ending": 1, "outer_planes_before_relaxing": "Ta, C at 1.2 Å, Ta at 2.5 Å", "on_the_relaxed_bare_face": "each element's outermost atom lies at a depth of 0.0 Å for Ta, 1.2 Å for C and 9.9 Å for Al", "note": "The lattice lengths are the unstrained crystal's, and the bare levels the strained film's.", "bare_work_function_eV": 4.94}, "fit": "1 cell of Ta₄AlC₃(0001) on 1 of MgB₂(0001), with [2-1-10] along [11-20], in 8.1 Å² and 20 atoms; the film is strained by −1.6% and −1.6% in the plane and +1.8% along its normal", "values": {"work_of_separation_J_per_m2": 7.69, "shortest_distance_across_A": 2.46, "contact_potential_eV": -1.09}, "standard_errors": {}, "definitions": {"work_of_separation_J_per_m2": "The energy to part the interface into two relaxed slabs, with the film still strained.", "shortest_distance_across_A": "The shortest distance between an atom of the substrate and one of the film.", "contact_potential_eV": "The film's work function less the substrate's, on the bare faces that join."}, "search": ["the learned potential PET-MAD, with D3's dispersion, relaxed 32 placings of 4 pairs of endings, and has a work of separation of 8.59 J/m² for this one", "MgB₂ ends, before relaxing and in one cell of its face, in B₂, Mg at 1.7 Å", "Ta₄AlC₃ ends, before relaxing and in one cell of its face, in Ta, C at 1.2 Å, Ta at 2.5 Å"], "other_endings": [], "bonding": "shortest distance across 2.46 Å (Ta–B, the film's atom first); contacts within 1.17 times their covalent radii and 0.7 Å of both atoms' shortest: Ta–B 73.6 per nm² at 2.46–2.48 Å", "structure": {"cell_A": [[3.068, 0.0, 0.0], [-1.534, 2.657, 0.0], [0.0, 0.0, 38.4]], "symbols": "Mg B B Mg B B Mg B B Mg B B Al Ta C Ta C Ta C Ta", "substrate_atoms": 12, "positions_from_the_learned_potential_A": [[0.0, 0.0, 7.36], [-0.0, 1.77, 9.01], [1.53, 0.89, 9.01], [-0.0, 0.0, 10.75], [-0.0, 1.77, 12.43], [1.53, 0.89, 12.43], [0.0, 0.0, 14.18], [0.0, 1.77, 15.88], [1.54, 0.88, 15.88], [-1.53, 2.65, 17.56], [0.0, 1.76, 19.35], [1.53, 0.88, 19.33], [1.53, 0.87, 31.04], [1.53, 2.65, 28.83], [0.0, 1.76, 27.6], [1.54, 0.88, 26.3], [1.53, 2.65, 24.97], [0.0, 1.76, 23.63], [1.53, 0.88, 22.33], [1.53, 2.65, 21.05]], "relaxed_positions_A": [[0.0, 0.0, 7.36], [-0.0, 1.77, 9.01], [1.53, 0.89, 9.01], [-0.0, 0.0, 10.75], [0.0, 1.77, 12.43], [1.53, 0.89, 12.43], [0.0, 0.0, 14.18], [0.02, 1.76, 15.95], [1.52, 0.89, 15.95], [-1.53, 2.65, 17.64], [0.0, 1.77, 19.52], [1.54, 0.88, 19.49], [1.54, 0.88, 31.22], [1.54, 2.66, 29.01], [0.0, 1.77, 27.78], [1.54, 0.88, 26.47], [1.54, 2.65, 25.15], [0.0, 1.77, 23.82], [1.54, 0.88, 22.52], [1.54, 2.65, 21.23]], "largest_force_eV_per_A": 0.006}, "run_times": ["structure search with the learned potential PET-MAD and D3 (20 atoms): 96 s on 16 vCPUs (AMD EPYC).", "r²SCAN+rVV10 relaxation of a slab in our DFT code, 3 runs (8 to 20 atoms): 33 to 63 s each on 16 vCPUs (AMD EPYC).", "r²SCAN+rVV10 single point of a slab in our DFT code, 3 runs (8 to 20 atoms): 9 to 19 s each on 16 vCPUs (AMD EPYC)."]}